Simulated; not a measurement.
{"formula": "Ca4CuIn3", "space_group": "P4/mmm", "property": "Bader charges", "method": {"name": "r²SCAN, with Bader's analysis of the density", "program": "our DFT code", "known_error": "In our tests on over 100 crystals, our DFT code's and VASP's mean charges of an element differed by 0.01 e in the median, and by about 0.3 e at most, in perchlorates, where our DFT code's match a calculation with all the electrons."}, "notes": ["A Bader charge is not an oxidation state: in a salt it's usually smaller, and in an alloy it also counts how the atoms share the space.", "Our own script averages the atoms' charges, and gives any maximum of the density on a bond between two like atoms of a non-metal or metalloid to those atoms.", "Electrons between the atoms, as in an electride, count as an atom's unless the density has a maximum there."], "values": {"mean_charges_e": {"Ca": 1.3, "Cu": -1.36, "In": -1.28}, "mean_basin_volumes_Å3": {"Ca": 15.4, "Cu": 32.0, "In": 40.1}}, "structure": {"cell": {"a": 3.701, "c": 15.63}, "sites": [["Ca", "2g", 0, 0, 0.1093], ["Ca", "2g", 0, 0, 0.3703], ["Cu", "1c", 0.5, 0.5, 0], ["In", "1d", 0.5, 0.5, 0.5], ["In", "2h", 0.5, 0.5, 0.2403]], "relaxed_in": "r²SCAN", "starting_structure": "a calculated one from the Alexandria database"}, "ground_state": {"method": "r²SCAN", "program": "our DFT code", "energy_above_hull_meV_per_atom": 62, "magnetic_order": "none"}, "run_times": {"this_property": ["Our DFT code, r²SCAN single point with Bader charges (8 atoms, 392 k-points): 11 s on 4 vCPUs (AMD EPYC)."]}}